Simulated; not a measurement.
{"material": "amorphous SiO₂/largely crystalline HfO₂ with an oxide layer of Ag", "family": "dipole layers between amorphous silica and largely crystalline hafnia", "design": {"dopant": "Ag", "codopant": null, "share": 50}, "added_cations_1e14_per_cm2": {"Ag": 7.26}, "method": "Learned potentials made this structure. NEP89 quenched the two films, and PET-MAD relaxed them, and then, with every mass set to 25 u, melted the middle of the stack at 5000 K, held it at 3200 K for 4.5 ps, cooled it to 1400 K in 9 ps and then to 100 K, and relaxed it. r²SCAN at 500 eV (PAW, Γ point, dipole correction) then relaxed it for up to 12 steps, towards 0.12 eV/Å. Atoms tagged 0 stayed where the potentials put them, and those tagged 2 moved as one body. The undoped stacks' and crystalline oxides' values were calculated beforehand in the DFT code, with the same PAW files. A threshold shift is the vacuum step of a blank, which is the same stack with a layer of HfO₂, less this stack's.", "check_against_measurements": "This method missed its check: for six elements, differences between mean shifts were 0.32 V off, where 0.25 was allowed and predicting no change gives 0.44. That supports a large change's direction, and not its size. The other quantities are unchecked. No measured shift was compared for Ag.", "limits": "There is no silicon channel, gate metal or fixed charge, and the layer was put at the interface by hand. The potentials have no explicit long-range electrostatics. PET-MAD's energies favour large dipoles more than r²SCAN's do, so it probably exaggerates differences between layers. The slab's free faces can set its gap. The melt's height is fixed by an assumed volume for each oxide, which the added thickness mostly repeats.", "note": "This is one small glass. Its step scatters from glass to glass by 0.6 to 1.2 V, depending on the layer, so only the mean of many is a prediction. A state's shares are as the DFT code divides it among the atoms, and another division would give other shares.", "zero_of_the_shifts": "The blank only adds HfO₂ to HfO₂, which should shift nothing, yet its vacuum step lies 0.26 ± 0.05 V from that of the stack with no layer, for an unknown cause. So the zero of these shifts is unsure by about that much, and those from the blank were mostly more negative than the measured ones.", "threshold_shift_of_all_cells_V": {"mean": -0.943, "standard_error": 0.082, "cells": 121, "mean_from_the_stack_with_no_layer": -0.669}, "r2SCAN": {"vacuum_step_hafnia_less_silica_eV": -0.139, "slab_gap_eV": 2.071, "highest_filled_state_shares": {"O": 0.4, "Si": 0.01, "Hf": 0.02, "Ag": 0.57}, "lowest_empty_state_shares": {"O": 0.35, "Si": 0.03, "Hf": 0.03, "Ag": 0.6}, "threshold_shift_V": -1.278, "largest_force_left_eV_per_angstrom": 0.079, "dopants": {"Ag": {"effective_coordination_number": 3.38, "oxygen_bond_angstrom": 2.342, "share_of_its_oxygens_on_Si": 0.72, "share_of_its_oxygens_on_Hf": 0.48}}, "Si_O_Si_bridges": 40, "oxygens_on_one_Si": 16, "O_O_bonds": 0}, "structure_from_the_learned_potentials": {"cell_angstrom": [10.5, 10.5, 29.0], "elements": "O O O O O O Si O O O O O Si Si O O Si O O Si O O Si Si O O O Si O Si Si O O O O O Si O O O Si O O Si Si Si O Si Si Si Si Si O O Si Si O O O O O Si O O Si O O O O O O O Hf O Hf Hf O Hf Hf Hf O Hf O O O O O O O Hf Hf O Hf Hf O O O O Hf O O O Hf O O O O Hf O O O O O Hf O O O Hf Hf Hf O Hf O O O Hf Hf O O O O O O O O O O Hf Hf O O O Hf O O Ag Ag Ag Ag Ag O Ag Ag O Ag O", "tags": "110111010000111101000011111101010110011010100010111110011111100110000001211121212222122121212111212211212112111221112111122221221122122221211122111111111111", "positions_angstrom": [[6.321, 1.848, 12.304], [2.47, 2.94, 14.883], [5.738, 10.232, 6.545], [8.55, 5.43, 13.512], [3.962, 4.765, 9.664], [4.469, 2.148, 10.238], [6.43, 6.566, 7.774], [8.551, 3.264, 11.762], [1.25, 0.537, 7.658], [0.655, 1.933, 5.538], [3.642, 8.702, 6.984], [6.142, 5.999, 9.295], [4.476, 3.639, 10.741], [4.696, 6.17, 10.038], [10.041, 1.288, 9.324], [2.192, 6.372, 11.74], [0.728, 7.141, 8.174], [2.097, 1.619, 9.824], [9.621, 7.134, 5.628], [8.644, 1.46, 8.513], [10.139, 5.967, 7.932], [3.02, 0.403, 5.865], [3.454, 5.641, 12.475], [7.023, 0.081, 15.307], [8.858, 8.043, 14.043], [6.848, 1.633, 14.835], [7.874, 8.92, 11.57], [9.628, 6.595, 13.609], [0.461, 9.756, 5.433], [1.708, 5.451, 18.379], [0.999, 1.764, 8.695], [3.338, 5.803, 14.049], [2.16, 6.698, 7.522], [0.827, 7.485, 9.778], [6.083, 3.918, 10.922], [4.944, 6.432, 7.059], [1.363, 0.512, 6.042], [7.609, 2.166, 9.607], [7.066, 9.794, 13.883], [7.773, 0.113, 8.287], [3.577, 0.829, 9.919], [8.379, 9.39, 6.116], [4.27, 1.165, 14.026], [7.14, 9.61, 7.173], [4.124, 10.233, 6.923], [3.674, 7.267, 7.694], [2.369, 0.574, 15.961], [10.28, 2.947, 6.523], [1.032, 7.418, 11.408], [8.355, 9.296, 13.038], [0.828, 9.883, 13.301], [7.21, 2.716, 11.144], [5.215, 3.552, 14.306], [0.056, 8.493, 7.579], [9.87, 8.713, 6.126], [2.721, 1.349, 14.584], [9.712, 10.247, 13.088], [1.709, 0.728, 13.424], [3.589, 4.051, 12.053], [10.157, 6.835, 12.065], [8.502, 10.296, 15.998], [9.252, 5.818, 6.576], [8.962, 2.128, 7.061], [4.734, 6.362, 11.653], [5.617, 2.085, 13.8], [9.746, 4.379, 5.932], [3.961, 7.389, 9.289], [6.796, 8.162, 7.837], [7.65, 5.815, 6.981], [4.055, 0.388, 8.416], [0.745, 3.134, 7.838], [3.76, 10.164, 10.943], [5.342, 6.647, 22.037], [7.239, 4.53, 17.88], [5.639, 0.432, 18.187], [6.941, 8.177, 19.491], [5.342, 2.763, 23.51], [8.946, 0.715, 17.999], [3.592, 4.059, 23.14], [1.826, 0.638, 17.878], [1.842, 2.764, 23.513], [7.093, 9.31, 23.138], [0.092, 0.28, 21.752], [7.092, 2.809, 21.556], [5.867, 10.195, 16.335], [5.344, 8.015, 23.508], [5.342, 10.456, 23.562], [0.112, 2.007, 17.797], [3.59, 2.808, 21.556], [3.84, 4.447, 15.56], [3.592, 9.31, 23.138], [8.98, 1.631, 19.845], [7.09, 4.059, 23.14], [0.15, 3.153, 19.479], [7.682, 9.864, 18.74], [4.212, 3.888, 17.528], [3.592, 0.281, 21.749], [5.515, 1.67, 19.901], [8.84, 6.646, 22.038], [0.096, 8.06, 21.552], [2.327, 9.48, 18.776], [0.028, 9.908, 17.477], [0.092, 9.307, 23.139], [2.113, 4.128, 19.294], [3.593, 5.532, 21.751], [0.136, 4.975, 18.266], [3.804, 1.307, 18.056], [1.842, 6.645, 22.036], [1.804, 1.684, 19.807], [7.017, 7.027, 17.901], [0.187, 6.502, 14.787], [8.842, 8.014, 23.509], [8.842, 10.456, 23.567], [7.14, 3.152, 19.438], [2.252, 5.468, 16.858], [8.87, 4.189, 19.767], [0.093, 2.807, 21.558], [9.917, 8.65, 15.946], [8.736, 5.823, 18.331], [3.814, 2.928, 19.334], [0.959, 9.056, 14.701], [5.343, 1.396, 22.038], [3.593, 8.059, 21.554], [1.842, 5.205, 23.564], [5.342, 5.205, 23.565], [5.42, 5.642, 18.033], [1.842, 1.396, 22.04], [8.843, 2.765, 23.513], [7.206, 1.796, 17.831], [5.397, 4.21, 19.678], [8.838, 5.205, 23.566], [7.091, 5.532, 21.751], [1.95, 6.666, 19.488], [7.096, 8.06, 21.553], [1.842, 8.014, 23.507], [7.094, 0.284, 21.75], [1.843, 10.455, 23.566], [3.57, 8.078, 19.348], [0.091, 4.059, 23.142], [5.331, 5.671, 16.024], [5.331, 6.858, 19.937], [8.669, 7.0, 19.929], [8.844, 1.397, 22.041], [0.09, 5.532, 21.752], [1.218, 8.916, 12.024], [0.805, 4.425, 15.054], [6.975, 5.466, 14.83], [5.753, 9.563, 11.278], [8.82, 3.062, 13.928], [0.083, 8.655, 19.416], [5.2, 9.369, 19.321], [7.811, 5.613, 11.308], [2.53, 7.58, 15.805], [9.626, 7.239, 17.18], [9.459, 9.46, 10.088], [4.044, 7.183, 17.72]]}, "structure_after_r2SCAN": {"cell_angstrom": [10.5, 10.5, 29.0], "elements": "O O O O O O Si O O O O O Si Si O O Si O O Si O O Si Si O O O Si O Si Si O O O O O Si O O O Si O O Si Si Si O Si Si Si Si Si O O Si Si O O O O O Si O O Si O O O O O O O Hf O Hf Hf O Hf Hf Hf O Hf O O O O O O O Hf Hf O Hf Hf O O O O Hf O O O Hf O O O O Hf O O O O O Hf O O O Hf Hf Hf O Hf O O O Hf Hf O O O O O O O O O O Hf Hf O O O Hf O O Ag Ag Ag Ag Ag O Ag Ag O Ag O", "tags": "110111010000111101000011111101010110011010100010111110011111100110000001211121212222122121212111212211212112111221112111122221221122122221211122111111111111", "positions_angstrom": [[6.525, 1.716, 12.18], [2.754, 2.788, 14.796], [5.738, 10.232, 6.545], [8.757, 5.337, 13.281], [4.006, 4.752, 9.674], [4.505, 2.151, 10.196], [6.43, 6.566, 7.774], [8.684, 3.24, 11.627], [1.25, 0.537, 7.658], [0.655, 1.933, 5.538], [3.642, 8.702, 6.984], [6.142, 5.999, 9.295], [4.555, 3.624, 10.736], [4.708, 6.173, 10.038], [10.042, 1.28, 9.318], [2.31, 6.282, 11.72], [0.728, 7.141, 8.174], [2.109, 1.591, 9.816], [9.621, 7.134, 5.628], [8.644, 1.46, 8.513], [10.139, 5.967, 7.932], [3.02, 0.403, 5.865], [3.577, 5.594, 12.475], [7.36, -0.065, 15.161], [9.082, 7.927, 13.931], [7.12, 1.493, 14.713], [8.073, 8.78, 11.429], [9.825, 6.487, 13.466], [0.461, 9.756, 5.433], [2.147, 5.23, 18.26], [0.999, 1.764, 8.695], [3.533, 5.732, 14.049], [2.16, 6.698, 7.522], [0.947, 7.469, 9.735], [6.156, 3.889, 10.942], [4.944, 6.432, 7.059], [1.363, 0.512, 6.042], [7.606, 2.212, 9.522], [7.329, 9.694, 13.718], [7.773, 0.113, 8.287], [3.609, 0.832, 9.92], [8.379, 9.39, 6.116], [4.537, 0.993, 13.882], [7.14, 9.61, 7.173], [4.124, 10.233, 6.923], [3.674, 7.267, 7.694], [2.731, 0.364, 15.796], [10.28, 2.947, 6.523], [1.212, 7.372, 11.339], [8.601, 9.158, 12.884], [1.079, 9.788, 13.176], [7.31, 2.705, 11.083], [5.464, 3.397, 14.152], [0.056, 8.493, 7.579], [9.87, 8.713, 6.126], [3.002, 1.208, 14.452], [9.96, 10.107, 12.917], [1.931, 0.65, 13.316], [3.679, 4.01, 12.053], [10.317, 6.826, 11.944], [8.855, 10.133, 15.809], [9.252, 5.818, 6.576], [8.962, 2.128, 7.061], [4.824, 6.346, 11.644], [5.87, 1.927, 13.69], [9.746, 4.379, 5.932], [3.961, 7.389, 9.289], [6.796, 8.162, 7.837], [7.65, 5.815, 6.981], [4.055, 0.388, 8.416], [0.745, 3.134, 7.838], [3.856, 10.18, 10.944], [5.834, 6.39, 21.859], [7.685, 4.286, 17.703], [6.079, 0.192, 18.043], [7.418, 7.939, 19.318], [5.833, 2.506, 23.332], [9.381, 0.498, 17.816], [4.083, 3.802, 22.962], [2.259, 0.399, 17.721], [2.334, 2.506, 23.335], [7.585, 9.053, 22.96], [0.584, 0.023, 21.574], [7.583, 2.552, 21.378], [6.235, 9.97, 16.185], [5.836, 7.758, 23.33], [5.833, 10.198, 23.384], [0.559, 1.779, 17.631], [4.082, 2.551, 21.377], [4.142, 4.286, 15.472], [4.084, 9.052, 22.96], [9.446, 1.383, 19.669], [7.581, 3.802, 22.962], [0.601, 2.909, 19.315], [8.132, 9.63, 18.556], [4.599, 3.679, 17.379], [4.084, 0.024, 21.57], [5.979, 1.43, 19.73], [9.332, 6.388, 21.86], [0.587, 7.803, 21.374], [2.787, 9.21, 18.536], [0.431, 9.685, 17.283], [0.584, 9.05, 22.961], [2.563, 3.89, 19.146], [4.085, 5.275, 21.573], [0.587, 4.744, 18.145], [4.247, 1.065, 17.889], [2.333, 6.388, 21.858], [2.273, 1.435, 19.632], [7.471, 6.794, 17.724], [0.4, 6.342, 14.622], [9.334, 7.757, 23.331], [9.333, 10.199, 23.389], [7.594, 2.911, 19.265], [2.636, 5.292, 16.726], [9.318, 3.943, 19.594], [0.584, 2.55, 21.38], [10.249, 8.43, 15.786], [9.193, 5.58, 18.156], [4.257, 2.683, 19.167], [1.237, 8.902, 14.529], [5.835, 1.139, 21.86], [4.085, 7.801, 21.375], [2.333, 4.948, 23.385], [5.833, 4.948, 23.387], [5.884, 5.404, 17.885], [2.333, 1.138, 21.862], [9.335, 2.508, 23.335], [7.639, 1.564, 17.657], [5.85, 3.962, 19.506], [9.33, 4.948, 23.388], [7.582, 5.274, 21.572], [2.415, 6.425, 19.378], [7.587, 7.803, 21.374], [2.333, 7.757, 23.329], [7.586, 0.026, 21.572], [2.334, 10.198, 23.388], [4.036, 7.846, 19.194], [0.582, 3.802, 22.964], [5.673, 5.47, 15.879], [5.817, 6.608, 19.759], [9.139, 6.749, 19.75], [9.336, 1.14, 21.863], [0.581, 5.274, 21.574], [1.497, 8.862, 11.89], [1.089, 4.297, 14.881], [7.244, 5.339, 14.632], [5.885, 9.55, 11.237], [8.967, 3.033, 13.816], [0.556, 8.409, 19.229], [5.664, 9.119, 19.161], [7.985, 5.589, 11.112], [3.001, 7.509, 15.747], [10.091, 7.024, 17.056], [9.638, 9.433, 10.0], [4.493, 6.942, 17.583]]}, "run_times": ["melt and quench of 2 cells with the learned potential PET-MAD, 64 runs (156 atoms): 2,082 to 5,046 s each on 4 vCPUs (AMD EPYC, Intel Xeon).", "r²SCAN relaxation, 124 runs (156 atoms): 103 to 966 s each on 16 vCPUs (AMD EPYC, Intel Xeon).", "HSE06 single point, 4 runs (156 atoms): 426 to 676 s each on 16 vCPUs (AMD EPYC, Intel Xeon)."]}